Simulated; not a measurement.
{"formula": "C12H16ClCuN4O5", "space_group": "P-1", "property": "Bader charges", "method": {"name": "r²SCAN+rVV10, with Bader's analysis of the density", "program": "our DFT code", "known_error": "In our tests on over 100 crystals, our DFT code's and VASP's mean charges of an element differed by 0.01 e in the median, and by about 0.3 e at most, in perchlorates, where our DFT code's match a calculation with all the electrons."}, "notes": ["Sites are numbered by element in the order of the structure's list, and are given only where an element's atoms differ by 0.05 e or more.", "A Bader charge is not an oxidation state: in a salt it's usually smaller, and in an alloy it also counts how the atoms share the space.", "Our own script averages the atoms' charges, and gives any maximum of the density on a bond between two like atoms of a non-metal or metalloid to those atoms.", "The remaining notes are on the crystal's structure and ground state.", "r²SCAN+rVV10 puts Cu's and Ag's filled d levels too high, so such a compound's gap is typically 0.6 to 1.1 eV too narrow, and can close."], "values": {"mean_charges_e": {"N": -0.85, "H": 0.07, "Cu": 0.83, "C": 0.29, "O": -1.08, "Cl": 3.3}, "charges_of_unlike_sites_e": {"N1": -0.81, "N2": -0.88, "N3": -0.89, "N4": -0.81, "H1": 0.12, "H2": 0.14, "H3": 0.06, "H4": 0.07, "H5": 0.06, "H6": 0.06, "H7": 0.05, "H8": 0.07, "H9": 0.04, "H10": 0.04, "H11": 0.04, "H12": 0.08, "H13": 0.11, "H14": 0.07, "H15": 0.06, "H16": 0.06, "C1": 0.73, "C2": 0.51, "C3": 0.0, "C4": 0.42, "C5": 1.03, "C6": -0.03, "C7": 0.0, "C8": -0.02, "C9": 0.41, "C10": 0.0, "C11": 0.5, "C12": -0.03, "O1": -1.03, "O2": -1.06, "O3": -1.06, "O4": -1.18, "O5": -1.06}, "mean_basin_volumes_Å3": {"N": 11.1, "H": 6.3, "Cu": 13.6, "C": 9.8, "O": 17.3, "Cl": 5.5}}, "structure": {"cell": {"a": 7.568, "b": 9.417, "c": 12.097, "alpha": 111.45, "beta": 98.49, "gamma": 101.98}, "sites": [["N", "2i", 0.0732, 0.3119, 0.382], ["N", "2i", 0.0966, 0.3386, 0.2811], ["N", "2i", 0.2128, 0.7918, 0.8467], ["N", "2i", 0.2993, 0.8618, 0.7808], ["H", "2i", -0.0041, 0.8927, 0.8528], ["H", "2i", 0.0239, 0.2601, 0.0923], ["H", "2i", 0.0866, 0.4357, 0.6289], ["H", "2i", 0.2059, 0.5542, 0.9462], ["H", "2i", 0.1813, 0.51, 0.1463], ["H", "2i", 0.1891, 0.7329, 0.0557], ["H", "2i", 0.26, 0.3372, 0.6114], ["H", "2i", 0.3732, 0.6524, 0.2626], ["H", "2i", 0.2459, 1.0016, 0.1766], ["H", "2i", 0.3237, 0.5472, 0.6687], ["H", "2i", 0.3624, 0.1514, 0.3222], ["H", "2i", 0.405, 0.6877, 0.0635], ["H", "2i", 0.361, 0.1903, 0.0486], ["H", "2i", 0.4245, 0.6349, 0.4898], ["H", "2i", 0.394, 0.4636, 0.1746], ["H", "2i", 0.4251, -0.0279, 0.2699], ["Cu", "2i", 0.1481, 0.8517, 0.6277], ["C", "2i", 0.0173, 0.7765, 0.8377], ["C", "2i", 0.2024, 0.4296, 0.4769], ["C", "2i", 0.2191, 0.4384, 0.6032], ["C", "2i", 0.2388, 0.4703, 0.3096], ["C", "2i", 0.2407, 0.8807, 0.5091], ["C", "2i", 0.28, 0.6798, 0.0014], ["C", "2i", 0.2992, 0.5261, 0.2178], ["C", "2i", 0.3089, 0.5309, 0.4353], ["C", "2i", 0.3353, 0.7597, 0.9216], ["C", "2i", 0.3818, 0.0594, 0.2416], ["C", "2i", 0.4801, 0.8729, 0.8141], ["C", "2i", 0.4914, 0.1884, 0.0973], ["O", "2i", 0.0191, 0.0435, 0.6984], ["O", "2i", 0.018, 0.3109, 0.7937], ["O", "2i", 0.104, 0.1761, 0.9148], ["O", "2i", 0.3106, 0.8981, 0.436], ["O", "2i", 0.3056, 0.2472, 0.799], ["Cl", "2i", 0.1138, 0.1966, 0.8021]], "relaxed_in": "r²SCAN+rVV10", "starting_structure": "a measured one from the Crystallography Open Database"}, "ground_state": {"method": "r²SCAN+rVV10", "program": "our DFT code", "energy_above_hull_meV_per_atom": 446, "magnetic_order": "none"}, "notes_on_the_results": {"notes": ["The basins leave out 3% of the cell, where the density is under 0.001 electrons per bohr³.", "The remaining notes are on the crystal's structure and ground state.", "Its volume ends 6% smaller than in the measured structure from which it began. The calculation leaves out thermal and zero-point expansion."]}, "run_times": {"this_property": ["Our DFT code, r²SCAN+rVV10 single point with Bader charges (78 atoms, 60 k-points): 1.8 min on 16 vCPUs (Intel Xeon)."]}}